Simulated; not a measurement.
{"material": "amorphous SiO₂/largely crystalline HfO₂ with an oxide layer of 50% Ta and 50% V", "family": "dipole layers between amorphous silica and largely crystalline hafnia", "design": {"dopant": "Ta", "codopant": "V", "share": 50}, "added_cations_1e14_per_cm2": {"Ta": 3.63, "V": 3.63}, "method": "Learned potentials made this structure. NEP89 quenched the two films, and PET-MAD relaxed them, and then, with every mass set to 25 u, melted the middle of the stack at 5000 K, held it at 3200 K for 4.5 ps, cooled it to 1400 K in 9 ps and then to 100 K, and relaxed it. r²SCAN at 500 eV (PAW, Γ point, dipole correction) then relaxed it for up to 12 steps, towards 0.12 eV/Å. Atoms tagged 0 stayed where the potentials put them, and those tagged 2 moved as one body. The undoped stacks' and crystalline oxides' values were calculated beforehand in the DFT code, with the same PAW files. A threshold shift is the vacuum step of a blank, which is the same stack with a layer of HfO₂, less this stack's.", "check_against_measurements": "This method missed its check: for six elements, differences between mean shifts were 0.32 V off, where 0.25 was allowed and predicting no change gives 0.44. That supports a large change's direction, and not its size. The other quantities are unchecked. No measured shift was compared for V.", "limits": "There is no silicon channel, gate metal or fixed charge, and the layer was put at the interface by hand. The potentials have no explicit long-range electrostatics. PET-MAD's energies favour large dipoles more than r²SCAN's do, so it probably exaggerates differences between layers. The slab's free faces can set its gap. The melt's height is fixed by an assumed volume for each oxide, which the added thickness mostly repeats.", "note": "This is one small glass. Its step scatters from glass to glass by 0.6 to 1.2 V, depending on the layer, so only the mean of many is a prediction. A state's shares are as the DFT code divides it among the atoms, and another division would give other shares.", "zero_of_the_shifts": "The blank only adds HfO₂ to HfO₂, which should shift nothing, yet its vacuum step lies 0.26 ± 0.05 V from that of the stack with no layer, for an unknown cause. So the zero of these shifts is unsure by about that much, and those from the blank were mostly more negative than the measured ones.", "threshold_shift_of_all_cells_V": {"mean": -0.324, "standard_error": 0.056, "cells": 124, "mean_from_the_stack_with_no_layer": -0.07}, "r2SCAN": {"vacuum_step_hafnia_less_silica_eV": -1.988, "slab_gap_eV": 2.665, "highest_filled_state_shares": {"Si": 0.01, "O": 0.96, "Hf": 0.0, "Ta": 0.01, "V": 0.01}, "lowest_empty_state_shares": {"Si": 0.0, "O": 0.27, "Hf": 0.02, "Ta": 0.03, "V": 0.68}, "threshold_shift_V": 0.294, "largest_force_left_eV_per_angstrom": 0.097, "dopants": {"Ta": {"effective_coordination_number": 5.18, "oxygen_bond_angstrom": 1.958, "share_of_its_oxygens_on_Si": 0.38, "share_of_its_oxygens_on_Hf": 0.19}, "V": {"effective_coordination_number": 3.75, "oxygen_bond_angstrom": 1.702, "share_of_its_oxygens_on_Si": 0.0, "share_of_its_oxygens_on_Hf": 0.21}}, "Si_O_Si_bridges": 44, "oxygens_on_one_Si": 8, "O_O_bonds": 0}, "structure_from_the_learned_potentials": {"cell_angstrom": [10.5, 10.5, 30.0], "elements": "Si O O O O O Si O O O O O Si Si O Si O O O Si O O O Si O Si Si Si O O Si Si O Si Si Si O O O Si Si O Si O O Si O O O O O Si O Si O O O O Si O Si O Si O O O O O O O O O O O O O O O Hf Hf O O O O O Hf Hf Hf Hf O O O O O O O Hf O Hf Hf O Hf O Hf Hf O O O O O Hf O O O O O O Hf O O O Hf O O Hf Hf O Hf O O Hf O Hf Hf O Hf O O O O O O Hf Hf O O O O Ta O O O O O V V Ta O O O Ta O O O O O V Ta O V O O", "tags": "1101111100111111100001001000011101100010000010000010101010100010111001111112221212212121112122112122222122211121121221121211111222122122111222111111111111111111111111111111", "positions_angstrom": [[9.608, 1.521, 11.805], [2.184, 2.298, 14.258], [5.498, 1.942, 7.799], [9.417, 8.654, 14.43], [5.908, 3.95, 12.67], [3.583, 7.869, 10.0], [2.492, 6.818, 9.434], [8.859, 0.112, 12.155], [8.62, 5.064, 6.7], [3.021, 6.167, 8.006], [3.378, 1.455, 12.28], [8.437, 2.548, 12.362], [4.96, 8.47, 10.602], [6.964, 3.076, 11.804], [6.431, 6.173, 13.894], [8.529, 5.427, 10.715], [5.469, 7.434, 11.734], [2.45, 4.68, 5.797], [6.457, 4.384, 8.028], [3.416, 8.642, 6.26], [3.221, 0.674, 7.439], [8.388, 5.927, 9.174], [1.993, 8.897, 7.056], [6.089, 3.212, 6.977], [1.67, 10.27, 15.374], [8.752, 9.887, 7.322], [2.376, 6.126, 6.491], [6.188, 8.374, 7.811], [5.011, 3.895, 5.974], [3.831, 1.523, 9.867], [1.151, 5.085, 11.669], [4.557, 1.068, 11.236], [9.232, 0.253, 6.022], [6.786, 7.202, 12.664], [2.324, 2.887, 15.734], [0.744, 7.982, 7.583], [3.233, 3.182, 7.792], [9.786, 8.64, 7.494], [1.096, 7.604, 9.116], [7.53, 5.58, 7.815], [8.826, 3.444, 6.601], [0.48, 1.343, 7.64], [0.002, 1.269, 6.08], [3.533, 9.895, 5.23], [2.129, 5.717, 10.543], [3.462, 3.5, 6.193], [7.404, 2.807, 6.129], [4.726, 8.61, 7.194], [8.807, 0.345, 8.641], [3.287, 2.171, 5.286], [7.146, 8.695, 13.22], [3.953, 1.818, 8.341], [0.556, 1.429, 12.522], [2.821, 0.724, 5.833], [1.75, 3.593, 11.898], [9.991, 2.781, 5.673], [6.009, 1.825, 11.315], [9.069, 2.975, 8.143], [5.564, 4.779, 14.027], [6.768, 6.92, 7.393], [9.789, 1.638, 8.7], [0.836, 6.633, 6.653], [1.976, 2.198, 12.687], [7.237, 9.408, 7.148], [4.778, 9.962, 11.226], [10.041, 1.847, 10.27], [10.088, 5.111, 11.163], [3.229, 7.18, 5.579], [1.272, 0.677, 5.319], [7.975, 6.553, 11.762], [7.534, 4.134, 10.713], [6.071, 8.554, 9.413], [1.293, 3.691, 19.076], [9.015, 5.359, 21.15], [9.002, 1.985, 20.991], [10.113, 5.397, 24.721], [2.056, 5.403, 24.76], [7.624, 3.655, 22.952], [2.413, 1.947, 19.373], [0.908, 0.147, 24.341], [1.123, 0.236, 18.899], [10.15, 3.646, 22.763], [2.057, 8.896, 24.76], [1.742, 4.385, 15.564], [4.857, 5.409, 24.702], [10.256, 0.218, 20.592], [3.488, 8.901, 23.225], [10.368, 3.636, 20.617], [2.447, 5.346, 19.454], [3.693, 8.824, 20.983], [4.859, 1.908, 24.703], [2.892, 8.947, 17.253], [10.15, 7.149, 22.764], [4.899, 7.153, 22.743], [3.697, 0.238, 19.144], [6.262, 5.338, 20.99], [8.741, 5.404, 23.248], [2.92, 7.921, 14.723], [8.74, 1.904, 23.248], [0.908, 7.149, 24.342], [7.626, 7.156, 22.952], [6.149, 0.157, 24.335], [4.858, 8.906, 24.699], [2.396, 9.034, 19.285], [0.909, 3.648, 24.342], [2.37, 0.149, 22.942], [4.898, 3.652, 22.747], [9.124, 7.1, 19.234], [9.05, 8.853, 21.183], [3.732, 5.467, 21.047], [6.15, 3.656, 24.335], [5.984, 3.649, 15.129], [6.622, 7.027, 19.178], [7.298, 5.406, 24.765], [3.755, 1.901, 21.092], [2.372, 3.652, 22.945], [10.113, 8.905, 24.72], [7.843, 8.701, 19.561], [9.058, 3.78, 19.066], [2.06, 1.898, 24.76], [9.274, 1.599, 17.453], [6.15, 7.156, 24.332], [2.976, 6.115, 16.785], [3.997, 7.068, 18.989], [5.186, 7.102, 20.667], [7.757, 5.369, 19.575], [1.042, 5.381, 20.917], [3.489, 1.901, 23.228], [7.3, 1.908, 24.77], [7.622, 0.158, 22.953], [5.195, 3.546, 20.545], [7.298, 8.908, 24.766], [3.488, 5.404, 23.228], [4.993, 0.134, 20.662], [2.369, 7.152, 22.94], [8.74, 8.907, 23.246], [0.978, 9.02, 20.772], [3.759, 3.629, 19.168], [6.247, 1.626, 20.278], [4.897, 0.154, 22.746], [10.118, 1.898, 24.716], [10.148, 0.145, 22.761], [0.021, 7.174, 20.672], [7.851, 2.064, 18.903], [5.457, 5.439, 17.267], [5.265, 7.885, 16.166], [3.999, 5.268, 14.218], [6.612, 3.752, 19.089], [5.534, 1.837, 15.696], [1.047, 1.881, 20.848], [6.571, 9.385, 18.06], [0.515, 6.846, 15.642], [8.636, 0.068, 19.336], [8.176, 7.431, 16.602], [3.082, 9.46, 15.657], [9.782, 7.965, 15.877], [8.031, 10.285, 13.847], [6.506, 1.707, 17.213], [6.251, 8.981, 20.787], [1.403, 2.019, 16.768], [2.299, 6.055, 14.771], [7.349, 9.771, 15.693], [6.672, 1.072, 14.164], [1.472, 7.15, 19.153], [9.497, 0.714, 14.875], [4.421, 0.141, 15.514], [4.479, 6.682, 17.278], [10.485, 0.692, 16.455], [1.393, 5.871, 13.094], [6.803, 8.554, 16.63], [3.848, 2.659, 16.234], [10.21, 9.302, 16.923]]}, "structure_after_r2SCAN": {"cell_angstrom": [10.5, 10.5, 30.0], "elements": "Si O O O O O Si O O O O O Si Si O Si O O O Si O O O Si O Si Si Si O O Si Si O Si Si Si O O O Si Si O Si O O Si O O O O O Si O Si O O O O Si O Si O Si O O O O O O O O O O O O O O O Hf Hf O O O O O Hf Hf Hf Hf O O O O O O O Hf O Hf Hf O Hf O Hf Hf O O O O O Hf O O O O O O Hf O O O Hf O O Hf Hf O Hf O O Hf O Hf Hf O Hf O O O O O O Hf Hf O O O O Ta O O O O O V V Ta O O O Ta O O O O O V Ta O V O O", "tags": "1101111100111111100001001000011101100010000010000010101010100010111001111112221212212121112122112122222122211121121221121211111222122122111222111111111111111111111111111111", "positions_angstrom": [[9.723, 1.369, 11.777], [2.06, 2.059, 14.314], [5.498, 1.942, 7.799], [9.622, 8.395, 14.395], [6.064, 3.834, 12.547], [3.603, 7.783, 10.052], [2.496, 6.775, 9.443], [9.04, -0.065, 12.151], [8.62, 5.064, 6.7], [3.021, 6.167, 8.006], [3.53, 1.451, 12.346], [8.54, 2.365, 12.36], [4.989, 8.393, 10.62], [7.103, 2.905, 11.728], [6.502, 6.009, 13.865], [8.619, 5.267, 10.665], [5.554, 7.36, 11.731], [2.45, 4.68, 5.797], [6.457, 4.384, 8.028], [3.416, 8.642, 6.26], [3.221, 0.674, 7.439], [8.413, 5.87, 9.172], [1.993, 8.897, 7.056], [6.089, 3.212, 6.977], [1.88, 10.056, 15.561], [8.752, 9.887, 7.322], [2.376, 6.126, 6.491], [6.188, 8.374, 7.811], [5.011, 3.895, 5.974], [3.874, 1.495, 9.876], [1.23, 4.971, 11.664], [4.623, 0.996, 11.223], [9.232, 0.253, 6.022], [6.872, 7.035, 12.634], [2.454, 2.66, 15.748], [0.744, 7.982, 7.583], [3.233, 3.182, 7.792], [9.786, 8.64, 7.494], [1.114, 7.584, 9.119], [7.53, 5.58, 7.815], [8.826, 3.444, 6.601], [0.48, 1.343, 7.64], [0.002, 1.269, 6.08], [3.533, 9.895, 5.23], [2.164, 5.619, 10.513], [3.462, 3.5, 6.193], [7.404, 2.807, 6.129], [4.726, 8.61, 7.194], [8.807, 0.345, 8.641], [3.287, 2.171, 5.286], [7.36, 8.491, 13.165], [3.953, 1.818, 8.341], [0.699, 1.235, 12.418], [2.821, 0.724, 5.833], [1.816, 3.48, 11.944], [9.991, 2.781, 5.673], [6.116, 1.67, 11.272], [9.069, 2.975, 8.143], [5.688, 4.579, 13.937], [6.768, 6.92, 7.393], [9.789, 1.638, 8.7], [0.836, 6.633, 6.653], [2.054, 2.074, 12.711], [7.237, 9.408, 7.148], [4.762, 9.883, 11.238], [10.095, 1.798, 10.258], [10.176, 4.987, 11.138], [3.229, 7.18, 5.579], [1.272, 0.677, 5.319], [8.023, 6.323, 11.746], [7.715, 3.909, 10.613], [6.072, 8.524, 9.414], [1.225, 3.495, 19.086], [8.941, 5.087, 21.139], [8.958, 1.739, 21.005], [10.056, 5.13, 24.722], [1.999, 5.136, 24.761], [7.568, 3.388, 22.953], [2.336, 1.729, 19.222], [0.851, -0.12, 24.342], [1.054, -0.055, 18.728], [10.094, 3.38, 22.764], [2.001, 8.629, 24.761], [1.944, 4.186, 15.623], [4.801, 5.142, 24.703], [10.199, -0.035, 20.592], [3.432, 8.634, 23.226], [10.309, 3.398, 20.612], [2.404, 5.098, 19.511], [3.628, 8.536, 20.923], [4.803, 1.641, 24.704], [3.165, 8.627, 17.313], [10.093, 6.882, 22.765], [4.842, 6.886, 22.744], [3.605, 0.013, 19.145], [6.209, 5.1, 20.962], [8.684, 5.138, 23.249], [3.092, 7.725, 14.708], [8.684, 1.638, 23.248], [0.852, 6.882, 24.343], [7.57, 6.89, 22.953], [6.092, -0.11, 24.336], [4.801, 8.639, 24.7], [2.352, 8.783, 19.232], [0.853, 3.381, 24.343], [2.313, -0.118, 22.943], [4.841, 3.385, 22.748], [9.045, 6.85, 19.265], [9.01, 8.592, 21.193], [3.682, 5.148, 21.097], [6.094, 3.389, 24.336], [6.123, 3.406, 14.992], [6.523, 6.789, 19.092], [7.241, 5.139, 24.766], [3.713, 1.654, 21.091], [2.316, 3.385, 22.946], [10.057, 8.638, 24.72], [7.766, 8.455, 19.592], [9.013, 3.542, 19.055], [2.003, 1.631, 24.761], [9.433, 1.346, 17.566], [6.094, 6.889, 24.333], [3.31, 5.935, 16.629], [3.969, 6.564, 19.02], [5.124, 6.831, 20.663], [7.686, 5.103, 19.545], [0.978, 5.15, 20.952], [3.433, 1.634, 23.229], [7.244, 1.641, 24.771], [7.566, -0.109, 22.954], [5.122, 3.267, 20.551], [7.241, 8.641, 24.767], [3.432, 5.137, 23.228], [4.899, -0.105, 20.664], [2.313, 6.885, 22.941], [8.684, 8.64, 23.247], [0.93, 8.804, 20.722], [3.714, 3.367, 19.137], [6.2, 1.304, 20.24], [4.84, -0.112, 22.747], [10.061, 1.631, 24.717], [10.092, -0.122, 22.762], [-0.033, 6.94, 20.669], [7.842, 1.798, 18.894], [5.687, 5.03, 17.263], [5.457, 7.514, 16.194], [4.107, 5.013, 14.087], [6.574, 3.441, 19.155], [5.724, 1.59, 15.596], [0.991, 1.596, 20.721], [6.725, 9.13, 17.975], [0.717, 6.605, 15.659], [8.587, -0.189, 19.371], [8.351, 7.097, 16.528], [3.288, 9.197, 15.715], [9.941, 7.686, 15.85], [8.279, 10.033, 13.856], [6.657, 1.488, 17.147], [6.17, 8.716, 20.776], [1.645, 1.826, 16.939], [2.476, 5.846, 14.748], [7.436, 9.442, 15.597], [6.897, 0.833, 14.146], [1.437, 6.897, 19.153], [9.692, 0.407, 15.015], [4.634, -0.158, 15.503], [4.758, 6.314, 17.37], [10.68, 0.419, 16.63], [1.496, 5.737, 13.093], [6.98, 8.23, 16.581], [4.009, 2.379, 16.065], [10.306, 9.003, 16.925]]}, "run_times": ["melt and quench of 2 cells with the learned potential PET-MAD, 64 runs (172 atoms): 1,992 to 7,139 s each on 4 vCPUs (AMD EPYC, Intel Xeon).", "r²SCAN relaxation, 128 runs (172 atoms): 123 to 1,000 s each on 16 vCPUs (AMD EPYC, Intel Xeon).", "HSE06 single point, 4 runs (172 atoms): 624 to 1,039 s each on 16 vCPUs (AMD EPYC, Intel Xeon)."]}